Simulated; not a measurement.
{"formula": "Bi4Mg(P2O7)4", "space_group": "P1", "property": "relaxed structure and formation energy", "method": {"name": "r²SCAN", "program": "dft", "known_error": "On oxides and halides in our tests, it missed measured formation enthalpies by 0.07 eV per atom and volumes by 1% on average. Its competing phases and elements may have used any of our builds. Put on one zero, their energies agreed within 0.13 meV per atom in nine of ten, but about one magnetic run in fifty ended in another state."}, "notes": ["DFT took every step of the relaxation. No distortion of lower symmetry was looked for, except any that an order of spins or orbitals brings, so the crystal may be unstable against one.", "The values with spin–orbit coupling rest on a further run, with no atom moved and the spins started along c. All the others leave it out. In our tests on four compounds of Pb, formation energies lay 0.12 eV per atom below measured enthalpies on average without the coupling, and 0.03 below with it.", "The hull is built from a list of measured and predicted phases of these elements, in the same method. Most of those were relaxed by a learned potential and then loosely by DFT, which in a few left the potential's cell as it was.", "Without spin–orbit coupling, which lowers free atoms of Tl, Pb, Bi and Po, the cohesive energy is too high.", "The states at the Fermi level are averaged over about 0.1 eV.", "A label such as Bi1 counts that element's sites, in the structure's order.", "Without a U, r²SCAN can turn an insulating oxide or halide with moments into a metal.", "r²SCAN can give a metal moments that are too large, or that the real one lacks, and can choose the wrong order."], "caution": "Some of these results are doubtful; see the notes after them.", "values": {"formation_energy_eV_per_atom": -2.077, "energy_above_hull_meV_per_atom": 102, "cohesive_energy_eV_per_atom": 4.94, "band_gap_eV": 0.0, "states_at_fermi_level_per_eV_per_atom": 0.21, "unenhanced_sommerfeld_coefficient_mJ_per_K2_per_mol_of_atoms": 0.49, "density_g_per_cm3": 4.28, "volume_Å3_per_atom": 14.71, "magnetic_order": "ferromagnetic", "kind_of_order_is_decided_in_this_method": false, "net_moment_μB_per_formula_unit": 1.2, "formation_energy_with_spin_orbit_eV_per_atom": -2.023, "band_gap_with_spin_orbit_eV": 0.0, "states_at_fermi_level_with_spin_orbit_per_eV_per_atom": 0.21, "dimensions_of_bonding": 3, "is_polar": true, "nearest_neighbours_Å": {"P–O": 1.5, "Mg–O": 1.93, "Bi–O": 2.13}, "neighbours": {"Bi1": "6 O at 2.16 to 2.24 Å [BiO₆ octahedron, angles 83 to 95°]", "Bi2": "5 O at 2.13 to 2.32 Å", "Bi3": "6 O (5 at 2.17 to 2.37 and 1 at 2.94 Å) [BiO₅ square pyramid; 1 more O at 3.25 Å]", "Bi4": "7 O (4 at 2.15 to 2.36 and 3 at 2.70 to 2.97 Å) [1 more O at 3.23 Å]", "Mg": "5 O at 1.93 to 2.28 Å", "P1, P2, P3, P4, P5, P6, P7 and P8": "4 O at 1.50 to 1.67 Å", "O1, O15 and O16": "2 P at 1.57 to 1.62 Å (138 to 157° apart)", "O2, O3, O6, O7, O8, O9, O10, O11, O12, O13, O14, O18, O19, O20, O23, O24, O25, O26 and O28": "1 P at 1.50 to 1.54 Å and 1 Bi at 2.13 to 2.37 Å (P–O–Bi 114 to 147°)", "O4": "1 P at 1.51 Å and 1 Mg at 2.02 Å", "O5": "2 P at 1.61 and 1.67 Å (134° apart) and 1 Mg at 2.28 Å", "O17, O21 and O22": "1 P at 1.51 to 1.52 Å, 1 Mg at 1.93 to 2.04 Å and 1 Bi at 2.70 to 2.94 Å", "O27": "1 P at 1.56 Å and 2 Bi at 2.22 and 2.97 Å"}, "shortest_distances_of_other_pairs_Å": {"Bi–P": 3.25, "Bi–Mg": 3.57}, "lowest_mixture_of_other_formulas": [{"formula": "Bi2P4O13", "space_group": "C2/c", "share_of_atoms": 0.463, "formation_energy_eV_per_atom": -2.153, "structure_is_from": "the Materials Project"}, {"formula": "BiPO4", "space_group": "P2_1/c", "share_of_atoms": 0.293, "formation_energy_eV_per_atom": -2.089, "structure_is_from": "the Materials Project"}, {"formula": "MgP2O6", "space_group": "C2/c", "share_of_atoms": 0.22, "formation_energy_eV_per_atom": -2.593, "structure_is_from": "the Materials Project"}, {"formula": "O2", "space_group": "C2/m", "share_of_atoms": 0.024, "formation_energy_eV_per_atom": -0.028, "structure_is_from": "the Materials Project"}], "energy_above_that_mixture_meV_per_atom": 102, "lower_form_from_a_second_start": {"space_group": "P1", "cell": {"a": 5.126, "b": 9.146, "c": 13.303, "alpha": 77.08, "beta": 89.93, "gamma": 90.27}, "sites": [["Bi", "1a", 0, 0, 0], ["Bi", "1a", 0.0874, 0.5534, 0.5], ["Bi", "1a", 0.5637, 0.0731, 0.441], ["Bi", "1a", 0.6324, 0.5402, 0.9174], ["Mg", "1a", 0.6121, 0.4332, 0.1657], ["P", "1a", 0.0525, 0.3161, 0.3323], ["P", "1a", 0.0538, 0.8709, 0.5949], ["P", "1a", 0.1427, 0.3063, 0.1141], ["P", "1a", 0.1018, 0.7467, 0.8206], ["P", "1a", 0.4631, 0.7721, 0.1276], ["P", "1a", 0.578, 0.7341, 0.3579], ["P", "1a", 0.5156, 0.2336, 0.8405], ["P", "1a", 0.5847, 0.3373, 0.6099], ["O", "1a", 0.0808, 0.8671, 0.7135], ["O", "1a", 0.0538, 0.1471, 0.1256], ["O", "1a", 0.086, 0.1612, 0.398], ["O", "1a", 0.1757, 0.44, 0.3803], ["O", "1a", 0.2353, 0.3319, 0.231], ["O", "1a", 0.4052, 0.3447, 0.0623], ["O", "1a", 0.1768, 0.8053, 0.1328], ["O", "1a", 0.2934, 0.7262, 0.4], ["O", "1a", 0.316, 0.9137, 0.5455], ["O", "1a", 0.3942, 0.7239, 0.8366], ["O", "1a", 0.4069, 0.4771, 0.6012], ["O", "1a", 0.311, 0.1158, 0.8742], ["O", "1a", 0.4316, 0.3966, 0.832], ["O", "1a", 0.5128, 0.252, 0.5306], ["O", "1a", 0.5644, 0.2296, 0.7183], ["O", "1a", 0.5689, 0.7073, 0.2461], ["O", "1a", 0.5241, 0.6342, 0.0857], ["O", "1a", 0.6951, 0.8831, 0.3601], ["O", "1a", 0.7274, 0.5977, 0.4193], ["O", "1a", 0.6176, 0.9109, 0.0783], ["O", "1a", 0.7739, 0.347, 0.2975], ["O", "1a", 0.9327, 0.4228, 0.0815], ["O", "1a", 0.7736, 0.2037, 0.8963], ["O", "1a", 0.8759, 0.3887, 0.6046], ["O", "1a", 0.8331, 0.979, 0.5629], ["O", "1a", 0.9598, 0.6051, 0.8073], ["O", "1a", 0.9674, 0.812, 0.9018], ["O", "1a", 0.9715, 0.711, 0.5842]]}}, "structure": {"cell": {"a": 5.155, "b": 8.84, "c": 13.667, "alpha": 75.62, "beta": 88.94, "gamma": 90.65}, "sites": [["Bi", "1a", 0, 0, 0], ["Bi", "1a", 0.037, 0.5827, 0.5247], ["Bi", "1a", 0.5369, 0.1216, 0.4747], ["Bi", "1a", 0.5469, 0.54, 0.9545], ["Mg", "1a", 0.5528, 0.4489, 0.2242], ["P", "1a", 0.0916, 0.3267, 0.3243], ["P", "1a", 0.0339, 0.9099, 0.6192], ["P", "1a", 0.0225, 0.3273, 0.1052], ["P", "1a", 0.0358, 0.7493, 0.8379], ["P", "1a", 0.482, 0.8033, 0.1472], ["P", "1a", 0.5182, 0.7917, 0.3765], ["P", "1a", 0.5133, 0.2063, 0.8597], ["P", "1a", 0.5004, 0.3699, 0.6415], ["O", "1a", 0.0338, 0.8876, 0.7398], ["O", "1a", 0.095, 0.173, 0.0812], ["O", "1a", 0.1358, 0.167, 0.392], ["O", "1a", 0.2864, 0.4509, 0.3341], ["O", "1a", 0.1784, 0.3185, 0.2077], ["O", "1a", 0.133, 0.4692, 0.0295], ["O", "1a", 0.1934, 0.839, 0.1302], ["O", "1a", 0.2296, 0.7847, 0.403], ["O", "1a", 0.3144, 0.9423, 0.5824], ["O", "1a", 0.3214, 0.7149, 0.8567], ["O", "1a", 0.3335, 0.5069, 0.6508], ["O", "1a", 0.3555, 0.0575, 0.9078], ["O", "1a", 0.4201, 0.3512, 0.8885], ["O", "1a", 0.3936, 0.2983, 0.5603], ["O", "1a", 0.4734, 0.2297, 0.7431], ["O", "1a", 0.544, 0.7718, 0.2623], ["O", "1a", 0.5534, 0.6511, 0.1214], ["O", "1a", 0.6405, 0.9473, 0.3762], ["O", "1a", 0.6527, 0.65, 0.4401], ["O", "1a", 0.642, 0.9457, 0.09], ["O", "1a", 0.8106, 0.3722, 0.3247], ["O", "1a", 0.7349, 0.3439, 0.1255], ["O", "1a", 0.8014, 0.1769, 0.8832], ["O", "1a", 0.7893, 0.4076, 0.6331], ["O", "1a", 0.8545, 1.0448, 0.5855], ["O", "1a", 0.8653, 0.6143, 0.8281], ["O", "1a", 0.9062, 0.8133, 0.9233], ["O", "1a", 0.9304, 0.7567, 0.6011]], "relaxed_in": "r²SCAN", "before_relaxation": {"source": "a calculated one from the Materials Project", "space_group": "P1", "cell": {"a": 5.248, "b": 9.236, "c": 13.603, "alpha": 76.15, "beta": 89.7, "gamma": 89.86}, "sites": [["Bi", "1a", 0, 0, 0], ["Bi", "1a", 0.0293, 0.5228, 0.5088], ["Bi", "1a", 0.5042, 0.0469, 0.449], ["Bi", "1a", 0.5415, 0.5273, 0.9336], ["Mg", "1a", 0.5346, 0.4419, 0.2025], ["P", "1a", 0.0228, 0.2952, 0.3265], ["P", "1a", 0.0229, 0.8473, 0.5997], ["P", "1a", 0.0278, 0.3245, 0.1005], ["P", "1a", 0.0361, 0.7514, 0.8267], ["P", "1a", 0.4824, 0.7677, 0.1317], ["P", "1a", 0.5043, 0.716, 0.3628], ["P", "1a", 0.5172, 0.2066, 0.8498], ["P", "1a", 0.5202, 0.2917, 0.6218], ["O", "1a", 0.0332, 0.8614, 0.7155], ["O", "1a", 0.0999, 0.1647, 0.1005], ["O", "1a", 0.1034, 0.134, 0.3651], ["O", "1a", 0.1504, 0.4059, 0.3784], ["O", "1a", 0.152, 0.354, 0.2093], ["O", "1a", 0.1586, 0.4463, 0.0222], ["O", "1a", 0.2014, 0.8116, 0.1176], ["O", "1a", 0.2204, 0.7096, 0.3932], ["O", "1a", 0.2956, 0.8731, 0.5572], ["O", "1a", 0.3203, 0.7164, 0.8482], ["O", "1a", 0.3575, 0.4329, 0.617], ["O", "1a", 0.363, 0.0744, 0.9098], ["O", "1a", 0.4108, 0.362, 0.8468], ["O", "1a", 0.4117, 0.1972, 0.5552], ["O", "1a", 0.51, 0.1872, 0.7351], ["O", "1a", 0.5181, 0.6757, 0.2514], ["O", "1a", 0.5508, 0.6325, 0.0883], ["O", "1a", 0.6118, 0.8707, 0.3527], ["O", "1a", 0.6497, 0.5848, 0.4291], ["O", "1a", 0.658, 0.9013, 0.1048], ["O", "1a", 0.7333, 0.3147, 0.3148], ["O", "1a", 0.7397, 0.3511, 0.1055], ["O", "1a", 0.7951, 0.1942, 0.8872], ["O", "1a", 0.8062, 0.3295, 0.6044], ["O", "1a", 0.8366, 0.9686, 0.551], ["O", "1a", 0.8753, 0.6145, 0.8248], ["O", "1a", 0.9156, 0.8387, 0.8981], ["O", "1a", 0.9319, 0.6881, 0.6004]]}}, "notes_on_the_results": {"notes": ["A second start reached a lower form with another magnetic state, so the kind of order isn't decided.", "The crystal's relaxation moved far from the starting structure.", "Through its 5 to 7 O, each Bi shares edges with 0 to 1 Mg and 0 to 1 P, and corners with 0 to 1 Bi, 0 to 1 Mg and 5 to 6 P. Through its 5 O, Mg shares edges with 1 Bi and 1 P, and corners with 1 Bi and 4 P. Through its 4 O, each P shares edges with 0 to 1 Bi and 0 to 1 Mg, and corners with 2 to 3 Bi, 0 to 2 Mg and 1 P (P–O–P 134 to 157°).", "Started from a learned potential's guess instead, DFT relaxes the crystal into another form, with space group P1 and 14.83 Å³ per atom, which is 3 meV per atom lower. That form has no moments.", "Neighbours in that form: Bi1 has 6 O at 2.28 to 2.39 Å [BiO₆ octahedron, angles 76 to 114°]. Bi2 has 6 O (3 at 2.10, 2 at 2.13 and 1 at 2.14 Å) [BiO₆ octahedron, angles 81 to 102°]. Bi3 has 7 O at 2.16 to 2.98 Å. Bi4 has 7 O (3 at 2.16 to 2.22 and 4 at 2.59 to 2.98 Å) [1 more O at 3.24 Å]. Mg has 5 O at 1.94 to 2.23 Å [1 more O at 2.95 Å]. P1, P2, P3, P4, P5, P6, P7 and P8 have 4 O at 1.49 to 1.69 Å. O1, O15 and O16 have 2 P at 1.56 to 1.65 Å (139 to 145° apart). O2, O4, O9, O10, O11, O12, O13, O14, O18, O19, O20, O23, O25 and O26 have 1 P at 1.49 to 1.56 Å and 1 Bi at 2.13 to 2.38 Å (P–O–Bi 113 to 155°). O3 has 1 P at 1.50 Å and 2 Bi at 2.61 and 2.81 Å. O5 has 2 P at 1.62 and 1.69 Å (127° apart) and 1 Mg at 2.23 Å. O6, O17 and O22 have 1 P at 1.51 to 1.52 Å, 1 Mg at 1.96 to 2.04 Å and 1 Bi at 2.59 to 2.70 Å. O7 has 1 P at 1.50 Å and 1 Bi at 2.39 Å (P–O–Bi 118°). O8, O24 and O28 have 1 P at 1.56 Å and 1 Bi at 2.10 Å (P–O–Bi 131 to 138°). O21 has 1 P at 1.51 Å, 1 Mg at 1.94 Å and 1 Bi at 2.98 Å. O27 has 1 P at 1.51 Å and 2 Bi at 2.39 and 2.98 Å. The shortest Bi–P distance is 3.14 Å and Bi–Mg 3.23 Å.", "The other values and the later notes are of the crystal, and not of that form.", "The formation energy is relative to rhombohedral Bi, hcp Mg, black P (measured enthalpies usually start from red P or else from white P, which lies higher) and O₂ molecules.", "Another structure of this formula, one from the Materials Project in space group P1 too but with its atoms arranged differently, lies 32 meV per atom below the crystal. That structure has a formation energy of −2.109 eV per atom and 14.4 Å³ per atom, and is listed with 41 atoms in its primitive cell. On its own mesh of k-points, that structure's gap is 0.5 eV in r²SCAN (a full calculation, which looks between those k-points, may find it up to 1 eV narrower, or closed).", "The magnetic order is undecided, since no order with opposed spins was tried.", "Its Fermi level lies about 0.4 eV below a gap of about 4.4 eV, with 2 holes between them for every 41 atoms. A functional without exact exchange, or a high symmetry, can spread out a carrier that the real crystal traps.", "By the formula's charges, its Bi has a partly filled s shell, so in the real crystal those ions may split into two valences, and have no moments. In our tests the lowest forms of BaBiO₃, SrBiO₃ and BiO₂ had two Bi sites and no moments."]}, "run_times": {"relaxation_and_ground_state": ["The learned potential PET-MAD, first guess at the structure, which DFT may not use (41 atoms): 30 s on 4 vCPUs (Intel Xeon).", "r²SCAN single point, 8 runs (41 atoms): from 22 s (36 k-points, light settings) to 4.3 min (150 k-points, spin-polarised) on 16 vCPUs (Intel Xeon), summing to 9.7 min.", "r²SCAN relaxation, 4 runs (41 atoms): from 2.7 min (80 k-points, 16 steps) to 4.5 min (80 k-points, spin-polarised, 9 steps) on 16 vCPUs, summing to 14 min.", "r²SCAN single point with band energies, 2 runs (41 atoms, 150 k-points, spin-polarised): 3.6 min (bands at 37 k-points) and 5.6 min (bands at 196 k-points) on 16 vCPUs (Intel Xeon).", "r²SCAN single point with density of states (41 atoms, 36 k-points, 288-point k-mesh for the density of states, spin-polarised): 1.9 min on 16 vCPUs (Intel Xeon).", "r²SCAN+SOC single point with density of states (41 atoms, 36 k-points, 288-point k-mesh for the density of states): 11 min on 16 vCPUs (Intel Xeon).", "Together these used 12 vCPU-hours."]}}